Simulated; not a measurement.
{"material": "amorphous Si₈₂Ti₁₂Na₆ oxide", "family": "silicate glasses and oxynitrides", "design": {"base": "Si", "second": "Ti", "second_percent": 12, "third": "Na", "third_percent": 6, "fourth": null, "fourth_percent": 0, "nitrogen": 0}, "nominal_atomic_percent": {"Na": 2.06, "O": 65.64, "Si": 28.18, "Ti": 4.12}, "method": "The learned potential PET-MAD-S 1.6 cooled 6 melts of about 99 atoms (starting temperature 4000 to 4400 K) at 89 to 98 K/ps, with its pressure corrected to DFT's, to 45% of their starting temperature, and then to 300 K in a few ps. r²SCAN+rVV10 then relaxed each glass's atoms and volume at 0 K. Springs kept the hot anions from pairing. So fast a quench leaves more disorder than a real glass has, and the composition may really crystallise or unmix. VASP then calculated the cells in r²SCAN+rVV10 at one k-point, without spin. A cell counts as relaxed if no force is over 0.15 eV/Å. A learned potential proposes how the ions follow a strain or a field, and directions in which it slides are pinned. That can leave one cell's modulus a fifth too high. The moduli are Voigt's averages, an upper bound. Neighbours are counted within 1.32 times the cation's usual distance to its three nearest anions, and their means are over the cations. The mean bond length averages each kind of bond's median. The formation energy is from the elements' crystals and molecules, whose runs had their own cutoff and k-meshes, with no correction. The electrons' responses are plain r²SCAN's. The spectrum is of independent electrons on a finer mesh, with the empty bands raised by HSE06's shift. Tauc's line is fitted where α is 30,000 to 100,000 per cm, and no gap is given where it ends well below the cells' lowest transitions. The index is at 633 nm, from ε∞ in a finite field, with that spectrum's dispersion.", "check_against_measurements": {"summary": "Against measurements on dense films and bulk glasses of oxides and oxynitrides, this method's mean error, and its root-mean-square error in a change, were: density 1% low and 5% (45 cases); Young's modulus 18% low and 21% (29 cases); index 1% high and 3% (34 cases); dielectric constant κ 3% low and 37% (76 cases); Tauc gap 13% low and 23% (31 cases, and 1 with no value). Over amorphous materials of all sorts, they were 1% high and 2% for 50 bond lengths, and 1% high and 13% for 53 coordination numbers. No formation energy or thermal conductivity was compared.", "properties": {"density": {"bar": "met", "least_change_taken_as_resolved": "12%"}, "Young's modulus": {"bar": "missed, with an error in a change of 21% (23% among films), against a bar of 11% and 64% for predicting no change", "least_change_taken_as_resolved": "26%"}, "refractive index": {"bar": "missed, with an error in a change of 4.1% among films, against a bar of 3.5% and 19% for predicting no change", "least_change_taken_as_resolved": "7%"}, "dielectric constant κ": {"bar": "missed, with an error in a change of 37% (45% among films), against a bar of 15% and 90% for predicting no change", "least_change_taken_as_resolved": "45%"}, "Tauc gap": {"bar": "missed, with an error in a change of 23%, against a bar of 9% and 39% for predicting no change", "least_change_taken_as_resolved": "26%"}, "mean bond length": {"bar": "missed, with an error in a change of 2.7% among films, against a bar of 2% and 22% for predicting no change", "least_change_taken_as_resolved": "4%"}, "mean coordination number": {"bar": "missed, with an error in a change of 13% (15% among films), against a bar of 10% and 69% for predicting no change", "least_change_taken_as_resolved": "17%"}}}, "density_g_per_cm3": {"mean": 2.331, "standard_error": 0.027, "cells": 6}, "youngs_modulus_gpa": {"mean": 60.843, "standard_error": 3.283, "cells": 6}, "refractive_index": {"mean": 1.532, "standard_error": 0.008, "cells": 4}, "static_dielectric_constant": {"mean": 4.92, "standard_error": 0.095, "cells": 4}, "tauc_gap_ev": {"mean": 5.048, "standard_error": 0.261, "cells": 4}, "mean_coordination": {"mean": 4.167, "standard_error": 0.025, "cells": 6}, "mean_bond_length_angstrom": {"mean": 1.723, "standard_error": 0.004, "cells": 6}, "formation_energy_ev_per_atom": {"mean": -2.972, "standard_error": 0.006, "cells": 6}, "reuss_lower_bound_on_youngs_modulus_gpa": 50.978, "neighbours": {"Na": {"O": {"number": 5.667, "median_distance_angstrom": 2.556}}, "O": {"Na": {"number": 0.174, "median_distance_angstrom": 2.556}, "Si": {"number": 1.731, "median_distance_angstrom": 1.621}, "Ti": {"number": 0.274, "median_distance_angstrom": 1.834}}, "Si": {"O": {"number": 4.018, "median_distance_angstrom": 1.621}}, "Ti": {"O": {"number": 4.458, "median_distance_angstrom": 1.834}}}, "spectrum": {"note": "Near and below the gap it includes the defect states that so fast a quench leaves.", "photon_energy_ev": [4.0, 4.5, 5.0, 5.5, 6.0, 6.5, 7.0, 7.5, 8.0], "epsilon_2": [0.002, 0.008, 0.013, 0.128, 0.555, 0.778, 0.618, 0.67, 0.837]}, "notes_on_the_results": {"remarks": ["HSE06's highest filled and lowest empty levels at Γ, which may be a defect's, lie 4.54, 5.19, 2.61, 4.88 eV apart in the cells. It puts the six levels on each side of the gap 1.33 eV further apart, on average, than r²SCAN does.", "Tauc's line is fitted to the cells' mean r²SCAN spectrum of independent electrons, raised by that much, where α is 30,000 to 100,000 cm⁻¹. α first reaches 10,000 cm⁻¹ at 5.15 eV and 100,000 cm⁻¹ at 6.05 eV.", "The cells' own indices are 1.525, 1.541, 1.514, 1.548, and those cells' mean density is 2.330 g/cm³."]}, "run_times": ["melt and quench on the learned potential PET-MAD-S 1.6 (with VASP's single points, to correct its pressure), 6 runs (99 atoms): 5,600 to 7,815 s each on 4 vCPUs (AMD EPYC).", "r²SCAN+rVV10 relaxation in VASP, 6 runs (99 atoms): 497 to 1,166 s each on 16 vCPUs (AMD EPYC, Intel Xeon).", "r²SCAN response to a field in VASP, 4 runs (99 atoms): 1,137 to 2,164 s each on 16 vCPUs (AMD EPYC, Intel Xeon).", "r²SCAN response to a field in VASP (again, by damped steps, as the Born charges had missed their sum rule), 2 runs (99 atoms): 1,230 to 1,497 s each on 16 vCPUs (Intel Xeon).", "r²SCAN+rVV10 force constants in VASP, 4 runs (99 atoms): 838 to 1,392 s each on 16 vCPUs (AMD EPYC, Intel Xeon).", "r²SCAN+rVV10 elastic constants in VASP, 6 runs (99 atoms): 1,364 to 3,191 s each on 16 vCPUs (AMD EPYC, Intel Xeon).", "HSE06 levels in VASP, 4 runs (99 atoms): 150 to 216 s each on 16 vCPUs (AMD EPYC).", "r²SCAN optical spectrum in VASP, 4 runs (99 atoms): 341 to 1,078 s each on 16 vCPUs (AMD EPYC, Intel Xeon)."]}